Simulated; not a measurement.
{"formula": "PuBr3", "space_group": "C2/m", "property": "Bader charges", "method": {"name": "r²SCAN+rVV10, with Bader's analysis of the density", "program": "our DFT code", "known_error": "In our tests on over 100 crystals, our DFT code's and VASP's mean charges of an element differed by 0.01 e in the median, and by about 0.3 e at most, in perchlorates, where our DFT code's match a calculation with all the electrons."}, "notes": ["A Bader charge is not an oxidation state: in a salt it's usually smaller, and in an alloy it also counts how the atoms share the space.", "Our own script averages the atoms' charges, and gives any maximum of the density on a bond between two like atoms of a non-metal or metalloid to those atoms.", "The values leave out spin–orbit coupling.", "The remaining notes are on the crystal's structure and ground state.", "A partly filled 5f shell has several states in r²SCAN, and a calculation can end in one that is up to 0.1 eV per atom above the lowest, with another gap and another ranking of the magnetic orders.", "r²SCAN puts the filled 5f levels of plutonium too high and the empty ones too low, so the real gap may be much wider than r²SCAN's, as it was by 1.5 to 2 eV in our tests of three dioxides.", "r²SCAN+rVV10 can choose the wrong magnetic order, or give one to a crystal that really has none."], "caution": "The crystal's structure or ground state is in some doubt; see the notes after the results.", "values": {"mean_charges_e": {"Pu": 1.92, "Br": -0.64}, "mean_basin_volumes_Å3": {"Pu": 20.5, "Br": 32.6}}, "structure": {"cell": {"a": 12.681, "b": 4.083, "c": 9.132, "beta": 90.47}, "sites": [["Pu", "4i", 0.2405, 0, 0.2483], ["Br", "4i", 0.1454, 0, 0.5661], ["Br", "4i", 0.1461, 0, 0.9335], ["Br", "4i", 0.4211, 0, 0.7497]], "relaxed_in": "r²SCAN+rVV10", "starting_structure": "a calculated one from the Materials Project"}, "ground_state": {"method": "r²SCAN+rVV10", "program": "our DFT code", "energy_above_hull_meV_per_atom": 0, "magnetic_order": "ferromagnetic", "kind_of_order_is_decided_in_this_method": false}, "notes_on_the_results": {"notes": ["The remaining notes are on the crystal's structure and ground state.", "The ground state's moments on plutonium are the spins alone, without the orbital moments that spin–orbit coupling brings. The real moments on plutonium, and their order, may be quite different, or they may vanish.", "The magnetic order is undecided, since the lowest states are too close to rank with confidence.", "The gap depends on the order: in r²SCAN+rVV10 and on the same k-points, another state, with opposed spins and no net moment, has a gap that is 0.05 eV wider."]}, "run_times": {"this_property": ["Our DFT code, r²SCAN+rVV10 single point with Bader charges (8 atoms, 160 k-points, spin-polarised): 59 s on 16 vCPUs (AMD EPYC)."]}}